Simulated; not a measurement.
{"formula": "C17H15BrO2", "space_group": "P2_1", "property": "Bader charges", "method": {"name": "r²SCAN+rVV10, with Bader's analysis of the density", "program": "our DFT code", "known_error": "In our tests on over 100 crystals, our DFT code's and VASP's mean charges of an element differed by 0.01 e in the median, and by about 0.3 e at most, in perchlorates, where our DFT code's match a calculation with all the electrons."}, "notes": ["Sites are numbered by element in the order of the structure's list, and are given only where an element's atoms differ by 0.05 e or more.", "A Bader charge is not an oxidation state: in a salt it's usually smaller, and in an alloy it also counts how the atoms share the space.", "Our own script averages the atoms' charges, and gives any maximum of the density on a bond between two like atoms of a non-metal or metalloid to those atoms.", "The remaining notes are on the crystal's structure and ground state.", "In a crystal of molecules, the gap in r²SCAN+rVV10 was typically 35 to 45% narrower than by G₀W₀ in our tests."], "structure": {"cell": {"a": 3.935, "b": 9.508, "c": 17.862, "beta": 92.12}, "sites": [["C", "2a", 0.0194, 0, 0.1133], ["C", "2a", 0.0364, 0.1081, 0.6548], ["C", "2a", 0.0942, 0.9825, 0.0388], ["C", "2a", 0.1265, 0.8981, 0.1658], ["C", "2a", 0.1285, 0.519, 0.7324], ["C", "2a", 0.1258, 0.0379, 0.5901], ["C", "2a", 0.1259, 0.0541, 0.7252], ["C", "2a", 0.2064, 0.4832, 0.6527], ["C", "2a", 0.2821, 0.8665, 0.0144], ["C", "2a", 0.2868, 0.9135, 0.8749], ["C", "2a", 0.3165, 0.7822, 0.1429], ["C", "2a", 0.3113, 0.9139, 0.5977], ["C", "2a", 0.3098, 0.929, 0.7318], ["C", "2a", 0.3784, 0.8437, 0.9386], ["C", "2a", 0.3925, 0.7676, 0.0687], ["C", "2a", 0.406, 0.8597, 0.6669], ["C", "2a", 0.4192, 0.8622, 0.8045], ["H", "2a", -0.0264, 0.614, 0.737], ["H", "2a", 0.0041, 0.0609, -0.0014], ["H", "2a", 0.0257, 0.9651, 0.3813], ["H", "2a", 0.0512, 0.0784, 0.5353], ["H", "2a", 0.0525, 0.1112, 0.7744], ["H", "2a", 0.1071, 0.7051, 0.3497], ["H", "2a", 0.1211, 0.5915, 0.8695], ["H", "2a", 0.1073, 1.0001, 0.8746], ["H", "2a", 0.3453, 0.5688, 0.6271], ["H", "2a", 0.3637, 0.3888, 0.6512], ["H", "2a", 0.3612, 0.5335, 0.7667], ["H", "2a", 0.4078, 0.7074, 0.1847], ["H", "2a", 0.4497, 0.2554, 0.0691], ["H", "2a", 0.4412, 0.2656, 0.3273], ["H", "2a", 0.4565, 0.1787, 0.9486], ["O", "2a", 0.0597, 0.9014, 0.2391], ["O", "2a", 0.3815, 0.2621, 0.1967], ["Br", "2a", 0.4488, 0.8168, 0.5107]], "relaxed_in": "r²SCAN+rVV10", "starting_structure": "a measured one from the Crystallography Open Database"}, "values": {"mean_charges_e": {"C": 0.09, "H": 0.06, "O": -1.18, "Br": -0.1}, "charges_of_unlike_sites_e": {"C1": 0.0, "C2": -0.02, "C3": -0.04, "C4": 0.55, "C5": 0.43, "C6": 0.0, "C7": -0.04, "C8": -0.01, "C9": 0.01, "C10": -0.05, "C11": -0.03, "C12": -0.12, "C13": -0.03, "C14": -0.05, "C15": -0.04, "C16": 0.02, "C17": 0.99, "H1": 0.07, "H2": 0.05, "H3": 0.02, "H4": 0.09, "H5": 0.06, "H6": 0.07, "H7": 0.09, "H8": 0.04, "H9": 0.02, "H10": 0.02, "H11": 0.06, "H12": 0.06, "H13": 0.08, "H14": 0.1, "H15": 0.05}, "mean_basin_volumes_Å3": {"C": 10.1, "H": 6.3, "O": 14.8, "Br": 36.5}}, "ground_state": {"method": "r²SCAN+rVV10", "program": "our DFT code", "energy_above_hull_meV_per_atom": 203, "magnetic_order": "none"}, "run_times": {"this_property": ["Our DFT code, r²SCAN+rVV10 single point with Bader charges (70 atoms, 60 k-points): 25 s on 16 vCPUs (AMD EPYC)."]}}